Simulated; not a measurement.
{"formula": "MgGe3Br8", "space_group": "R-3m", "property": "orbital make-up of the electronic states", "method": {"name": "r²SCAN+rVV10, with Löwdin's projections of the states", "program": "our DFT code", "known_error": "In our tests on 61 crystals, our DFT code and VASP agreed within 0.05 eV on a centre and 1 point on a share nine times in ten, but another choice of orbitals often changes a share by 10 to 60% of itself, and typically moves a centre by 0.1 eV, or by 0.3 for an early metal's d and 0.7 for a metal's p."}, "notes": ["Our DFT code projects the states on free atoms' orbitals, made orthogonal by Löwdin's method, and our own script averages over energy, so counts and shares are approximate.", "A shell's centre is the mean energy of the middle 80% of its filled states, over all its element's atoms, and its marks are the means around their 10% and 90% points. Its count includes its share of the bonds, so a formally empty shell has one too.", "Energies are from the valence-band top, and states are counted down to −17 eV. A shell may have gaps between its marks, so its centre is a mean and needn't be a level. Weight in a distant band can pull a mark far out, and the centre too.", "The shares of the highest filled and the lowest empty state are means over any states that are degenerate with them. Those within 0.3 eV can differ, since a flatter band nearby can outweigh that state.", "The rest of the states lies in shells that aren't named, such as most elements' outer s, or in no orbital, as between the atoms. Most metals' empty p shells aren't projected on, so their neighbours' counts and shares take in part of that weight.", "These states are calculated without spin–orbit coupling, which would split Br 4p.", "The remaining notes are on the crystal's structure and ground state.", "The gap of a halide in r²SCAN+rVV10 is typically 25 to 35% too narrow, by our tests."], "values": {"filled_shells": {"Ge 4s": {"electrons_per_atom": 2.0, "centre_eV": -6.08, "lower_mark_eV": -8.7, "upper_mark_eV": -0.2}, "Ge 4p": {"electrons_per_atom": 1.6, "centre_eV": null, "lower_mark_eV": null, "upper_mark_eV": -2.3}, "Br 4p": {"electrons_per_atom": 5.4, "centre_eV": -2.42, "lower_mark_eV": -4.3, "upper_mark_eV": -0.9}}, "shares_within_0.3_eV_of_the_valence_band_top_percent": {"Br 4p": 74, "Ge 4s": 24, "Ge 4p": 1, "the rest": 1}, "shares_within_0.3_eV_of_the_conduction_band_bottom_percent": {"Ge 4p": 76, "Br 4p": 10, "the rest": 13}, "shares_of_the_highest_filled_state_percent": {"Br 4p": 76, "Ge 4s": 23, "the rest": 1}, "shares_of_the_lowest_empty_state_percent": {"Ge 4p": 79, "Br 4p": 6, "the rest": 15}}, "structure": {"cell": {"a": 7.933, "c": 18.962}, "sites": [["Mg", "3a", 0, 0, 0], ["Ge", "9e", 0.5, 0, 0], ["Br", "6c", 0, 0, 0.2481], ["Br", "18h", 0.1598, 0.8402, 0.082]], "relaxed_in": "r²SCAN+rVV10", "starting_structure": "a calculated one from the Alexandria database"}, "ground_state": {"method": "r²SCAN+rVV10", "program": "our DFT code", "energy_above_hull_meV_per_atom": 16, "magnetic_order": "none"}, "notes_on_the_results": {"notes": ["Part of Ge 4p lies far down, among the s bands, which pull its lower mark down to −14.2 eV, and can pull its centre too, which comes out at −4.40 eV, so neither is given as a value."]}, "run_times": {"this_property": ["Our DFT code, r²SCAN+rVV10 single point with density of states (12 atoms, 4×4×4 k-mesh, 9×9×9 k-mesh for the density of states): 15 s on 16 vCPUs (Intel Xeon)."]}}